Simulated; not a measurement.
{"formula": "GaAl2P3", "space_group": "Cc", "property": "surface energy and band edges", "of": {"face": "(1 1 0)", "terminations": ["Ga, with P at 0.69 Å and Ga at 0.92 Å beneath it as cut", "P, with Al at 0.70 Å, P at 0.92 Å, Al at 1.62 Å, P at 1.85 Å, Al at 2.54 Å, P at 2.78 Å and Al at 3.47 Å beneath it as cut"]}, "method": {"name": "r²SCAN on a slab", "program": "dft"}, "notes": ["The cut breaks 6.8 Ga–P (2.37 Å) and 4.5 Al–P (2.37 Å) bonds per nm², for the two new faces together.", "The slab's two sides differ, so its energy and stress are their means, and any pair of numbers is in the order of the terminations.", "The slab is bare and stoichiometric. A learned potential (PET-OMat) chose its cut.", "The remaining notes are on the crystal's structure and ground state.", "The gap in r²SCAN is typically 20 to 30% too narrow, by our tests."], "caution": "Some of these results are doubtful; see the notes after them.", "values": {"mean_surface_energy_J_per_m2": null, "ionisation_energy_eV": null, "electron_affinity_eV": null}, "structure": {"cell": {"a": 6.702, "b": 11.606, "c": 6.701, "beta": 109.48}, "sites": [["Ga", "4a", 0, 0.083, 0], ["Al", "4a", 0.0002, 0.2499, 0.5001], ["Al", "4a", 0.4996, 0.0834, 0.5], ["P", "4a", 0.3749, 0.4168, 0.1252], ["P", "4a", 0.3752, 0.2503, 0.6251], ["P", "4a", 0.3749, 0.0834, 0.125]], "relaxed_in": "r²SCAN", "starting_structure": "a calculated one from the Alexandria database", "slab": {"atoms": 36, "thickness_A": 16.6, "surface_cell": {"a": 6.7, "b": 6.7, "gamma": 80.4}}}, "ground_state": {"method": "r²SCAN", "program": "dft", "energy_above_hull_meV_per_atom": 3, "magnetic_order": "none"}, "notes_on_the_results": {"notes": ["As cut, the slab has an electric field inside, from a polar cut or from charge that passes between its sides, and it wasn't relaxed. Another termination of this face needn't have one. Such a field tilts a slab's levels, and makes its energy depend on its thickness. So its figures are unreliable, and none is given as a value."], "on_the_method": {"known_error": "None applies, since it gives no value."}}, "run_times": {"this_property": ["The learned potential PET-OMat, first guess at the structure, which DFT may not use (12 atoms): 8 s on 4 vCPUs (Intel Xeon).", "The learned potential PET-OMat, screening and relaxations of candidate slabs, 5 runs (at most 128 atoms): from 28 s (1 face) to 4.1 min (15 faces) on 16 vCPUs (AMD EPYC), summing to 7.4 min.", "r²SCAN relaxation in a fixed cell, 2 runs (cell with vacuum, 4 steps): 37 s (24 atoms, 9 k-points) and 2.8 min (72 atoms, 4 k-points) on 4 vCPUs (Intel Xeon).", "r²SCAN relaxation in a fixed cell, 4 runs (cell with vacuum, 4 steps): from 17 s (36 atoms, 9 k-points) to 55 s (108 atoms, 4 k-points) on 16 vCPUs (AMD EPYC), summing to 2.1 min.", "r²SCAN single point, 11 runs: from 9 s (12 atoms, 45 k-points) to 1.8 min (72 atoms, 6 k-points, cell with vacuum) on 4 vCPUs, summing to 4.9 min.", "r²SCAN single point, 15 runs: from 14 s (36 atoms, 9 k-points, cell with vacuum) to 2.4 min (72 atoms, 45 k-points, cell with vacuum) on 16 vCPUs (AMD EPYC), summing to 13 min.", "r²SCAN single point with band energies, 3 runs (cell with vacuum): from 25 s (36 atoms, 9 k-points, bands at 20 k-points) to 1.9 min (108 atoms, 6 k-points, bands at 11 k-points) on 16 vCPUs (AMD EPYC), summing to 4.0 min.", "r²SCAN single point with band energies, 2 runs (12 atoms, bands at 1 k-point): 5 s (3×3×3 k-mesh) and 6 s (36 k-points) on 4 vCPUs (AMD EPYC).", "HSE06 single point with band energies (12 atoms, 36 k-points, bands at 2 k-points): 14 s on 16 vCPUs (AMD EPYC).", "HSE06 single point, 3 runs (cell with vacuum): from 62 s (24 atoms, 4 k-points) to 26 min (72 atoms, 4 k-points) on 16 vCPUs (AMD EPYC), summing to 36 min.", "Together these used 17 vCPU-hours.", "These runs were for 7 cuts of its faces together."]}}